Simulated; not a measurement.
{"formula": "ZnFeRhO4", "space_group": "Imma", "property": "dielectric response", "method": {"name": "r²SCAN+U (U = 2.5 eV on Fe) finite displacements for the vibrations and the Born charges, by forces and Berry phases, and HSE06 perturbation theory for the electronic permittivity, at 0 K, in its magnetic order and averaged over that order's domains", "program": "dft", "known_error": "In our tests of this method on magnetic insulators in which HSE06 gave a value, most of them with a U, the electronic permittivity was typically 5% from the measured one (12 crystals, whose mean errors reached 10%), and the static one typically 7% (15, many measured at room temperature, whose mean errors reached 21%)."}, "notes": ["Perturbation theory here doesn't take r²SCAN with spin, so the electronic permittivity is HSE06's, on the same structure.", "The indices and the reflectance, at normal incidence, hold well below the gap and above the vibrations, and the polarisability is by Clausius and Mossotti's relation. A single permittivity is a mean over directions, and the single index and the reflectance follow from the mean electronic permittivity. The principal indices are listed lowest first, and the birefringence is their spread.", "Tensors have x along a and y in the plane of a and b, and a Born tensor is that of the atom at its site's listed position, with a row for each direction of the field. An element's sites are numbered in the structure's order.", "The listed frequencies are harmonic, at Γ and transverse, with each degenerate set given once. Stability away from Γ wasn't calculated.", "The remaining notes are on the crystal's structure and ground state.", "In our tests on oxides, the gap in r²SCAN with a U missed measured ones by 0.5 eV on average, and was about as often too wide as too narrow.", "r²SCAN+U can choose the wrong magnetic order, or give one to a crystal that really has none."], "caution": "Some of these results are doubtful; see the notes after them.", "values": {"static_permittivity": 13.4, "electronic_permittivity": 5.23, "ionic_permittivity": 8.12, "refractive_index": 2.29, "principal_refractive_indices": [2.237, 2.279, 2.345], "birefringence": 0.108, "reflectance_below_the_gap": 0.153, "electronic_polarisability_Å3_per_formula_unit": 10.6, "static_permittivity_tensor": [[14.2, 0, 0], [0, 12.9, 0], [0, 0, 13.0]], "electronic_permittivity_tensor": [[5.01, 0, 0], [0, 5.5, 0], [0, 0, 5.2]], "born_charges_e": [{"site": "Zn", "mean": 2.38, "tensor": [[2.53, 0, 0], [0, 2.24, 0], [0, 0, 2.36]]}, {"site": "Fe", "mean": 3.86, "tensor": [[4.32, 0, 1.5], [0, 3.22, 0], [1.67, 0, 4.03]]}, {"site": "Rh", "mean": 1.99, "tensor": [[1.63, 0, 0], [0, 2.85, 0.32], [0, 0.41, 1.5]]}, {"site": "O1", "mean": -2.1, "tensor": [[-2.0, 0, 0], [0, -1.93, -0.18], [0, 0.08, -2.36]]}, {"site": "O2", "mean": -2.02, "tensor": [[-2.24, 0, 0.04], [0, -2.23, 0], [-0.16, 0, -1.58]]}], "infrared_active_frequencies_cm-1": [131, 132, 147, 168, 173, 224, 251, 282, 321, 335, 373, 436, 450, 469, 483, 516, 561, 573, 579, 626], "permittivity_that_each_adds": [1.13, 0.02, 0.46, 0.16, 0.38, 0.96, 0.96, 0.03, 0.09, 0.36, 1.02, 0.37, 0.44, 0.08, 0.56, 0.64, 0.13, 0.15, 0.17, 0.0], "other_optical_frequencies_cm-1": [148, 170, 171, 180, 217, 327, 371, 399, 425, 454, 468, 496, 497, 502, 505, 555, 571, 571, 642], "highest_polar_longitudinal_frequency_cm-1": 653}, "structure": {"cell": {"a": 5.958, "b": 6.068, "c": 8.411}, "sites": [["Zn", "4e", 0, 0.25, 0.6312], ["Fe", "4c", 0.25, 0.25, 0.25], ["Rh", "4a", 0, 0, 0], ["O", "8h", 0, 0.0227, 0.2439], ["O", "8i", 0.2309, 0.25, 0.0084]], "relaxed_in": "r²SCAN+U (U = 2.5 eV on Fe)", "starting_structure": "a calculated one, made by putting other elements into a structure from the Materials Project or the Crystallography Open Database and relaxing it with the learned potential PET-OMat"}, "ground_state": {"method": "r²SCAN+U", "program": "dft", "energy_above_hull_meV_per_atom": 0, "magnetic_order": "antiferromagnetic"}, "notes_on_the_results": {"notes": ["Of the 8.12 that the ions add to the mean permittivity, 1.13 comes from the vibration at 131 cm⁻¹ (kinetic energy 44% Rh, 34% Zn and 18% O), 1.02 from that at 373 cm⁻¹ (83% O and 15% Fe) and 0.96 from that at 224 cm⁻¹ (66% Fe and 30% Rh). The polar vibrations' mean frequency, weighted by what each adds and taken over inverse squares, is 223 cm⁻¹.", "The lowest optical vibration's kinetic energy is 44% Rh, 34% Zn and 18% O, and the highest one's 100% O.", "Where the gap without exact exchange is narrow or closed, as it is here, HSE06's electronic permittivity can be far off.", "The structure's symmetry forbids piezoelectricity.", "For comparison, the crystal was relaxed again and calculated wholly in PBEsol, with a U of 3.5 eV on Fe. Its volume there is 0.9% smaller. Its gap on the k-mesh is then 0.55 eV. That gives a mean electronic permittivity of 7.90 and a static one of 20.9, with the lowest vibration at 90 cm⁻¹. That relaxation, and any run in PBEsol with phonons or Berry phases, count in this record's times, but not in its values."]}, "run_times": {"this_property": ["r²SCAN+U finite-difference Γ-point phonons with their ground state (28 atoms, 72 k-points, spin-polarised): 20 min on 16 vCPUs (AMD EPYC).", "r²SCAN+U single point with Berry-phase polarisation, 26 runs (28 atoms, 196 k-points, spin-polarised): 36 s to 2.0 min each on 16 vCPUs (AMD EPYC), summing to 38 min.", "HSE06 single point (28 atoms, 30 k-points, spin-polarised): 69 s on 16 vCPUs (AMD EPYC).", "HSE06 DFPT permittivity and Born charges with their ground state (28 atoms, 30 k-points, further k-points of its own for the field's response, spin-polarised): 15 min on 32 vCPUs (AMD EPYC).", "PBEsol+U single point (28 atoms, 32 k-points, spin-polarised): 21 s on 4 vCPUs (AMD EPYC).", "PBEsol+U single point, 2 runs (28 atoms, spin-polarised): 24 s (192 k-points) and 24 s (147 k-points) on 16 vCPUs (AMD EPYC).", "PBEsol+U relaxation (28 atoms, 64 k-points, spin-polarised, 5 steps): 23 s on 16 vCPUs (AMD EPYC).", "PBEsol+U single point with band energies, 3 runs (28 atoms, 147 k-points, spin-polarised): from 25 s (bands at 22 k-points) to 52 s (bands at 150 k-points) on 16 vCPUs (AMD EPYC), summing to 1.9 min.", "PBEsol+U DFPT Γ-point phonons, permittivity and Born charges with their ground state (28 atoms, 147 k-points, further k-points of its own for the field's response, spin-polarised): 18 min on 16 vCPUs (AMD EPYC).", "Together these used 29 vCPU-hours."]}}